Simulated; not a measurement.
{"formula": "Mg5Pt6Ag", "space_group": "Immm", "property": "orbital make-up of the electronic states", "method": {"name": "r²SCAN, with Löwdin's projections of the states", "program": "our DFT code", "known_error": "In our tests on 61 crystals, our DFT code and VASP agreed within 0.05 eV on a centre and 1 point on a share nine times in ten, but another choice of orbitals often changes a share by 10 to 60% of itself, and typically moves a centre by 0.1 eV, or by 0.3 for an early metal's d and 0.7 for a metal's p."}, "notes": ["Our DFT code projects the states on free atoms' orbitals, made orthogonal by Löwdin's method, and our own script averages over energy, so counts and shares are approximate.", "A shell's centre is the mean energy of the middle 80% of its filled states, over all its element's atoms, and its marks are the means around their 10% and 90% points. Its count includes its share of the bonds, so a formally empty shell has one too.", "Energies are from the Fermi level, and states are counted down to −12 eV. A shell may have gaps between its marks, so its centre is a mean and needn't be a level. Weight in a distant band can pull a mark far out, and the centre too.", "Densities of states are of both spins, and are converged to about 5%, except beside narrow peaks and in dips. Those at the Fermi level are averaged over about 0.1 eV, so beside a steep edge they take in its tail.", "These states are calculated without spin–orbit coupling, which would split Pt 5d."], "caution": "Some of these results are doubtful; see the notes after them.", "values": {"filled_shells": {"Pt 5d": {"electrons_per_atom": 9.4, "centre_eV": -3.02, "lower_mark_eV": -4.9, "upper_mark_eV": -1.4}, "Ag 4d": {"electrons_per_atom": 9.8, "centre_eV": -4.8, "lower_mark_eV": -5.8, "upper_mark_eV": -2.4}}, "states_at_the_fermi_level_per_eV_per_atom": 0.26, "mean_states_per_eV_per_atom_in_ranges_from_the_fermi_level": {"−1.5 to 0 eV": 0.49, "−0.3 to 0 eV": 0.26, "0 to 0.3 eV": 0.25, "0 to 1.5 eV": 0.24}, "shares_at_the_fermi_level_percent": {"Pt 5d": 40, "Ag 4d": 2, "the rest": 58}, "states_at_the_fermi_level_per_eV_per_atom_of_its_element": {"Pt 5d": 0.21, "Ag 4d": 0.063}}, "structure": {"cell": {"a": 4.139, "b": 7.278, "c": 12.402}, "sites": [["Mg", "2a", 0, 0, 0], ["Mg", "4i", 0, 0, 0.3419], ["Mg", "4j", 0.5, 0, 0.1706], ["Pt", "4h", 0, 0.2647, 0.5], ["Pt", "8l", 0, 0.2424, 0.1686], ["Ag", "2d", 0.5, 0, 0.5]], "relaxed_in": "r²SCAN", "starting_structure": "a calculated one from the Alexandria database"}, "ground_state": {"method": "r²SCAN", "program": "our DFT code", "energy_above_hull_meV_per_atom": 15, "magnetic_order": "none"}, "notes_on_the_results": {"notes": ["Within 1.5 eV of the Fermi level the density of states, per eV and atom and averaged over about 0.1 eV, is highest (1.36) at the lower end of that range. Within 1.5 eV of the Fermi level it is lowest (0.20) at +1.10 eV.", "The rest of the states lies in shells that aren't named, such as most elements' outer s, or in no orbital, as between the atoms. At the Fermi level it is so large that the named shells are a poor description. Most metals' empty p shells aren't projected on, so their neighbours' counts and shares take in part of that weight."]}, "run_times": {"this_property": ["Our DFT code, r²SCAN single point with density of states (12 atoms, 9×9×9 k-mesh, 17×17×17 k-mesh for the density of states): 77 s on 16 vCPUs (AMD EPYC)."]}}